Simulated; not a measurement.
{"formula": "NbFeRu2", "space_group": "Fm-3m", "property": "magnetic ground state among collinear orders", "method": {"name": "r²SCAN", "program": "dft", "known_error": "On metals of V to Ni other than oxides and halides in our tests, it told rightly whether a magnet has a net moment or is an antiferromagnet in 82 of 96, made strong magnets' net moments 14% too large on average, and gave moments to 13 of 22 that have no magnetic order. Its competing phases and elements may have used any of our builds. Put on one zero, their energies agreed within 0.13 meV per atom in nine of ten, but about one magnetic run in fifty ended in another state."}, "notes": ["The moments are spins alone, and a site's is that within a sphere whose radius is about 0.4 of its atom's shortest bond.", "Moments that are too large can reverse the polarisation's sign, as they do in iron.", "In our tests r²SCAN made most magnetic metals' net moments too large, a few by over half. A weak moment can be several times too large, and even a large one may not be real."], "caution": "Some of these results are doubtful; see the notes after them.", "structure": {"cell": {"a": 6.153}, "sites": [["Nb", "4a", 0, 0, 0], ["Fe", "4b", 0.5, 0.5, 0.5], ["Ru", "8c", 0.25, 0.25, 0.25]], "relaxed_in": "r²SCAN", "starting_structure": "a calculated one from the Alexandria database"}, "values": {"magnetic_order": "ferromagnetic", "kind_of_order_is_decided_in_this_method": true, "net_moment_μB_per_formula_unit": 4.76, "magnetisation_T": 0.95, "site_moments_μB": {"Nb": -0.04, "Fe": 3.47, "Ru": 0.72}, "spin_polarisation_at_fermi_level_percent": -30, "list_of_orders": [{"order": "parallel spins", "energy_meV_per_magnetic_atom": 0}, {"order": "spins opposed in 1/4 of the Fe–Fe pairs at 4.35 Å and half at 6.15 Å", "energy_meV_per_magnetic_atom": 53}, {"order": "spins opposed in half of the Fe–Fe pairs at 4.35 Å and all at 6.15 Å", "energy_meV_per_magnetic_atom": 154}, {"order": "spins opposed in 2/3 of the Fe–Fe pairs at 4.35 Å and none at 6.15 Å", "energy_meV_per_magnetic_atom": 167}]}, "ground_state": {"method": "r²SCAN", "program": "dft", "energy_above_hull_meV_per_atom": 0}, "notes_on_the_results": {"notes": ["By their coarse meshes of k-points, the list's energies can be several meV off.", "The polarisation is averaged over about 0.1 eV, and is negative since it favours the minority spin.", "This is the lowest state found from seven collinear starts. The list's distances and energies, per Fe, are from rougher runs with fewer k-points, on the structure relaxed from parallel spins. With the two compared states relaxed and with the full k-points, the best other state of short period (spins opposed in half of the pairs at 4.35 Å and all at 6.15 Å) lies 157 meV per Fe higher. An order that turns over less often, as with two layers up and two down, or unevenly, as with one spin in four, lies closer to parallel spins, at +58 meV per Fe with the full k-points, but isn't counted as the best other state. The list leaves out further states, from +176 up.", "The ground state leaves out spin–orbit coupling, which is strong on Ru, and can change or remove the moments, and with them the order and any gap."]}}